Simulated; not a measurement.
{"material": "amorphous Ta₀.₈Zr₀.₂O₂.₄ on Si", "family": "amorphous insulators on silicon, germanium and other cubic channels", "design": {"channel": "Si", "host": "Ta", "guest": "Zr", "share": 0.2, "nitrogen": 0}, "what": "one periodic stack of amorphous Ta₀.₈Zr₀.₂O₂.₄ and Si(001), with two interfaces", "formula": "Ta24Zr6O88Si88", "method": "A stack is periodic, with two abrupt interfaces on Si(001), and has no native oxide, interlayer, hydrogen or fixed charge. The insulator has just enough extra anions to take the electrons of the faces' cut bonds. The insulator was melted and quenched between the faces by the learned potential PET-MAD, with every mass set to 25 u, under restraints that keep the channel whole, its back bonds free of anions, the anions apart and the film unpolarised. Then r²SCAN relaxed it for up to about eight steps at one k-point, with the channel's inner planes held, and lined up the two sides by the potentials at their atoms. The insulator's edges are medians over 6 cells of the glass alone, which PET-MAD quenched and r²SCAN relaxed. They are from PBE0 with 1/ε∞ of exact exchange, in one snapshot of PET-MAD's zero-point and 300 K vibrations. The channel's edges are HSE06's at r²SCAN's lattice, with the valence edge raised as spin–orbit coupling raises r²SCAN's. The code is our DFT code, but for the channel's lattice and spin–orbit shift and the glass's ε∞, which are VASP's.", "check_against_measurements": {"summary": "This method failed its check, against internal photoemission from one group on 12 channels and photoemission from seven groups on silicon. Between channels, a change in the insulator's conduction edge over the channel's valence edge was 0.68 eV off (root mean square), where 0.5 was allowed and predicting no change gives 0.70. A change of insulator was 0.69 eV off for electrons, against 0.64, and 0.87 for holes, against 0.92. Without silica, both were about twice as far off as predicting no change. Against internal photoemission, the conduction edges of insulators other than silica lay 0.5 eV too low on silicon, on average, and 0.5 eV too high on germanium. Barriers for holes were 0.7 eV too high on average, and Al₂O₃'s and HfO₂'s on silicon 0.9 to 2.3 eV too high. Nine of the alloy channels weren't compared, SiGe among them. The channel's gap, which the barrier for electrons subtracts, is unchecked, as are the density, the permittivity and the bonds.", "properties": {}}, "caveats": ["The potential feels no long-range field, and it sets where the ions near the interface end up, and so the interface's dipole. Melting eight pairs again in r²SCAN moved their mean barriers by up to 0.7 eV, and the standard errors leave that out.", "A stack has a gap if r²SCAN gives it over 0.3 eV at its one k-point. The others are averaged in, and the mean is unsound if they are the majority.", "By our own rule, a cell is partly crystallised if its cations' strongest Bragg peak is over half a perfect crystal's. Glassy ones have 0.15 to 0.4 of it, and some lie between.", "The hybrid's gaps of these glasses can miss those of real films by about 2 eV either way. Silica's is 9.9 eV against a measured 8.9 (Afanas'ev and Stesmans, 2000)."], "against_photoemission": "This very pair wasn't compared. In the check's Ta₂O₅ on Si, the barrier for holes is 0.53 eV above one group's measured value. This design may miss by another amount.", "this_stack": {"electron_barrier_ev": 1.283, "hole_barrier_ev": 3.162, "r2scan_gap_at_one_k_point_ev": 1.311}, "mean_of_all_stacks": {"electron_barrier_ev": 0.73, "hole_barrier_ev": 3.716, "percent_with_a_gap": 100.0}, "partly_crystallised": false, "strongest_bragg_peak_of_the_cations": 0.237, "mean_atom_of_the_channel_faces": {"bonds_to_insulator_anions": 2.0, "bonds_to_insulator_cations": 0.0, "bonds_along_the_face": 0.0, "share_with_under_four_bonds": 0.0}, "largest_force_left_ev_angstrom": 0.112, "quench_ps": 13.8, "structure_from_learned_potential": {"lattice_angstrom": [[10.88, 0.0, 0.0], [0.0, 10.88, 0.0], [0.0, 0.0, 30.411]], "sites_fractional": [["Si", 0.9665, 0.9773, 0.4473], ["Si", 0.2728, 0.263, 0.447], ["Si", 0.9812, 0.4722, 0.4515], ["Si", 0.2771, 0.779, 0.454], ["Si", 0.4817, 0.9923, 0.4453], ["Si", 0.7666, 0.2779, 0.4358], ["Si", 0.474, 0.4763, 0.4473], ["Si", 0.7652, 0.7695, 0.4418], ["Si", 0.1281, 0.3752, 0.4056], ["Si", 0.375, 0.128, 0.4], ["Si", 0.1262, 0.8763, 0.4079], ["Si", 0.3695, 0.6278, 0.4064], ["Si", 0.6204, 0.3877, 0.3984], ["Si", 0.8738, 0.1225, 0.4], ["Si", 0.6247, 0.882, 0.401], ["Si", 0.8816, 0.6224, 0.4045], ["Si", 0.004, 0.2512, 0.3586], ["Si", 0.2464, 0.9991, 0.3588], ["Si", 0.0053, 0.7504, 0.36], ["Si", 0.2485, 0.5029, 0.3596], ["Si", 0.5019, 0.2513, 0.3565], ["Si", 0.7486, 0.0012, 0.3558], ["Si", 0.4982, 0.7485, 0.3593], ["Si", 0.754, 0.507, 0.3568], ["Si", 0.125, 0.125, 0.313], ["Si", 0.375, 0.375, 0.313], ["Si", 0.125, 0.625, 0.313], ["Si", 0.375, 0.875, 0.313], ["Si", 0.625, 0.125, 0.313], ["Si", 0.875, 0.375, 0.313], ["Si", 0.625, 0.625, 0.313], ["Si", 0.875, 0.875, 0.313], ["Si", 0.0, 0.0, 0.2683], ["Si", 0.25, 0.25, 0.2683], ["Si", 0.0, 0.5, 0.2683], ["Si", 0.25, 0.75, 0.2683], ["Si", 0.5, 0.0, 0.2683], ["Si", 0.75, 0.25, 0.2683], ["Si", 0.5, 0.5, 0.2683], ["Si", 0.75, 0.75, 0.2683], ["Si", 0.125, 0.375, 0.2236], ["Si", 0.375, 0.125, 0.2236], ["Si", 0.125, 0.875, 0.2236], ["Si", 0.375, 0.625, 0.2236], ["Si", 0.625, 0.375, 0.2236], ["Si", 0.875, 0.125, 0.2236], ["Si", 0.625, 0.875, 0.2236], ["Si", 0.875, 0.625, 0.2236], ["Si", 0.0, 0.25, 0.1789], ["Si", 0.25, 0.0, 0.1789], ["Si", 0.0, 0.75, 0.1789], ["Si", 0.25, 0.5, 0.1789], ["Si", 0.5, 0.25, 0.1789], ["Si", 0.75, 0.0, 0.1789], ["Si", 0.5, 0.75, 0.1789], ["Si", 0.75, 0.5, 0.1789], ["Si", 0.125, 0.125, 0.1342], ["Si", 0.375, 0.375, 0.1342], ["Si", 0.125, 0.625, 0.1342], ["Si", 0.375, 0.875, 0.1342], ["Si", 0.625, 0.125, 0.1342], ["Si", 0.875, 0.375, 0.1342], ["Si", 0.625, 0.625, 0.1342], ["Si", 0.875, 0.875, 0.1342], ["Si", 0.0005, 0.9981, 0.0875], ["Si", 0.25, 0.2496, 0.0874], ["Si", 0.9989, 0.5019, 0.0874], ["Si", 0.2481, 0.7513, 0.0905], ["Si", 0.4991, 0.002, 0.0888], ["Si", 0.7538, 0.247, 0.0899], ["Si", 0.4999, 0.5001, 0.09], ["Si", 0.7521, 0.7505, 0.087], ["Si", 0.1236, 0.3729, 0.0423], ["Si", 0.3786, 0.1279, 0.0418], ["Si", 0.1318, 0.8763, 0.043], ["Si", 0.3681, 0.6207, 0.0473], ["Si", 0.6346, 0.3823, 0.0477], ["Si", 0.8697, 0.1165, 0.0424], ["Si", 0.6242, 0.8771, 0.0435], ["Si", 0.8781, 0.6304, 0.0394], ["Si", 0.9709, 0.2662, 0.0012], ["Si", 0.2786, 0.9768, 0.9971], ["Si", 0.0348, 0.7315, 0.9968], ["Si", 0.2339, 0.5168, 0.9981], ["Si", 0.5326, 0.2429, 0.004], ["Si", 0.7193, 0.0205, 0.9944], ["Si", 0.4745, 0.764, 0.006], ["Si", 0.7675, 0.4824, 0.9965], ["O", 0.2985, 0.4676, 0.9532], ["Ta", 0.5038, 0.7102, 0.9023], ["O", 0.4517, 0.8801, 0.603], ["O", 0.6733, 0.1216, 0.867], ["O", 0.379, 0.3644, 0.4589], ["O", 0.9189, 0.2132, 0.8509], ["O", 0.1598, 0.7567, 0.6944], ["O", 0.8162, 0.6917, 0.8844], ["O", 0.5256, 0.6865, 0.9629], ["O", 0.1131, 0.4052, 0.8473], ["O", 0.2711, 0.0971, 0.6139], ["O", 0.3793, 0.8671, 0.9854], ["Zr", 0.797, 0.5142, 0.7653], ["Ta", 0.3795, 0.3409, 0.9178], ["O", 0.3096, 0.9333, 0.8648], ["O", 0.966, 0.8387, 0.7221], ["O", 0.7433, 0.9689, 0.9447], ["O", 0.7252, 0.5133, 0.946], ["Ta", 0.2771, 0.083, 0.8913], ["Ta", 0.7589, 0.2334, 0.8169], ["O", 0.8989, 0.7366, 0.6435], ["Ta", 0.3381, 0.821, 0.5592], ["O", 0.5229, 0.5237, 0.4943], ["O", 0.4376, 0.2549, 0.6529], ["O", 0.6756, 0.8865, 0.8218], ["O", 0.1077, 0.1105, 0.8684], ["Ta", 0.2621, 0.3725, 0.7293], ["Zr", 0.4771, 0.3793, 0.6089], ["Ta", 0.8794, 0.4313, 0.5459], ["O", 0.9152, 0.9578, 0.5914], ["O", 0.3062, 0.5213, 0.7049], ["O", 0.7499, 0.4937, 0.5191], ["Ta", 0.5192, 0.8625, 0.6617], ["O", 0.2381, 0.85, 0.772], ["O", 0.185, 0.0206, 0.6917], ["O", 0.3962, 0.3814, 0.7774], ["O", 0.6213, 0.5445, 0.7806], ["O", 0.0052, 0.2162, 0.9532], ["O", 0.4387, 0.0056, 0.681], ["Zr", 0.2429, 0.7782, 0.8326], ["O", 0.8296, 0.0803, 0.7967], ["O", 0.7254, 0.3756, 0.8563], ["O", 0.2485, 0.7537, 0.5052], ["O", 0.8675, 0.8695, 0.4589], ["Ta", 0.6153, 0.6319, 0.5319], ["O", 0.6045, 0.5368, 0.5855], ["O", 0.4657, 0.0191, 0.7839], ["O", 0.3863, 0.8821, 0.4553], ["O", 0.6547, 0.7166, 0.6462], ["O", 0.6893, 0.2383, 0.4798], ["Ta", 0.9849, 0.0444, 0.827], ["Ta", 0.9312, 0.0889, 0.5514], ["O", 0.3379, 0.1932, 0.7366], ["Ta", 0.7904, 0.838, 0.6125], ["O", 0.0711, 0.8853, 0.8395], ["O", 0.2436, 0.7381, 0.6002], ["Ta", 0.0857, 0.5295, 0.8092], ["Ta", 0.7909, 0.5132, 0.8864], ["O", 0.8686, 0.3733, 0.9933], ["O", 0.1331, 0.6222, 0.9843], ["O", 0.2067, 0.2832, 0.6806], ["O", 0.2974, 0.9848, 0.5399], ["Zr", 0.9704, 0.7817, 0.8862], ["O", 0.8944, 0.5339, 0.8227], ["Ta", 0.7182, 0.5547, 0.6428], ["Ta", 0.268, 0.6284, 0.6539], ["O", 0.2321, 0.0242, 0.9493], ["Ta", 0.5447, 0.8687, 0.7834], ["Ta", 0.1236, 0.9119, 0.7319], ["O", 0.5956, 0.2315, 0.7935], ["Ta", 0.9958, 0.6754, 0.6946], ["O", 0.8789, 0.3608, 0.4557], ["O", 0.6114, 0.438, 0.6599], ["O", 0.3573, 0.2803, 0.5638], ["O", 0.6763, 0.9427, 0.6384], ["O", 0.5901, 0.598, 0.8686], ["O", 0.0012, 0.7933, 0.9497], ["O", 0.4026, 0.7349, 0.6707], ["O", 0.3463, 0.6875, 0.8844], ["O", 0.6898, 0.7101, 0.4815], ["O", 0.8523, 0.4934, 0.6023], ["Ta", 0.6275, 0.1528, 0.5266], ["O", 0.0048, 0.4914, 0.5057], ["O", 0.4486, 0.7398, 0.8072], ["O", 0.5003, 0.3336, 0.9629], ["O", 0.9881, 0.0378, 0.4968], ["O", 0.9343, 0.4459, 0.9059], ["O", 0.6245, 0.1348, 0.9862], ["O", 0.4267, 0.4194, 0.8667], ["O", 0.3203, 0.1766, 0.8343], ["O", 0.5965, 0.2617, 0.5705], ["O", 0.3486, 0.512, 0.6182], ["Zr", 0.04, 0.29, 0.8942], ["O", 0.8654, 0.2582, 0.5495], ["O", 0.0802, 0.1639, 0.5674], ["O", 0.2255, 0.1952, 0.4911], ["O", 0.5136, 0.0567, 0.4938], ["O", 0.2563, 0.5922, 0.8035], ["O", 0.5854, 0.8393, 0.7257], ["O", 0.812, 0.3363, 0.7698], ["O", 0.09, 0.666, 0.8544], ["O", 0.1252, 0.4035, 0.762], ["O", 0.4785, 0.7348, 0.5372], ["Ta", 0.7024, 0.9663, 0.8821], ["O", 0.7514, 0.0461, 0.5407], ["O", 0.2213, 0.268, 0.9124], ["Zr", 0.4589, 0.5376, 0.8139], ["Ta", 0.4277, 0.195, 0.7897], ["O", 0.0939, 0.5717, 0.6579], ["O", 0.8757, 0.9462, 0.8707], ["O", 0.5544, 0.8724, 0.8952], ["O", 0.9921, 0.5992, 0.7521], ["Ta", 0.317, 0.1355, 0.6706], ["O", 0.0647, 0.0401, 0.7728], ["Ta", 0.2528, 0.1508, 0.5536], ["O", 0.7375, 0.7482, 0.5648], ["O", 0.8185, 0.5639, 0.697], ["O", 0.423, 0.1658, 0.91]]}, "structure_after_r2scan": {"lattice_angstrom": [[10.88, 0.0, 0.0], [0.0, 10.88, 0.0], [0.0, 0.0, 30.411]], "sites_fractional": [["Si", 0.9642, 0.9757, 0.4475], ["Si", 0.2719, 0.2618, 0.4472], ["Si", 0.9791, 0.4716, 0.4514], ["Si", 0.2755, 0.7771, 0.4542], ["Si", 0.4795, 0.9888, 0.4454], ["Si", 0.7677, 0.2763, 0.4361], ["Si", 0.4719, 0.4736, 0.4473], ["Si", 0.764, 0.7692, 0.4422], ["Si", 0.1273, 0.3747, 0.4062], ["Si", 0.374, 0.1265, 0.4006], ["Si", 0.1255, 0.876, 0.4086], ["Si", 0.3687, 0.6266, 0.4068], ["Si", 0.6201, 0.386, 0.3991], ["Si", 0.8735, 0.1213, 0.4003], ["Si", 0.6239, 0.8812, 0.4013], ["Si", 0.8795, 0.6217, 0.4051], ["Si", 0.0035, 0.2509, 0.3586], ["Si", 0.246, 0.9981, 0.3587], ["Si", 0.0041, 0.7498, 0.3601], ["Si", 0.2483, 0.5017, 0.3594], ["Si", 0.5012, 0.2502, 0.3566], ["Si", 0.7478, 0.0003, 0.3558], ["Si", 0.4974, 0.7478, 0.3593], ["Si", 0.7529, 0.5056, 0.3569], ["Si", 0.125, 0.125, 0.313], ["Si", 0.375, 0.375, 0.313], ["Si", 0.125, 0.625, 0.313], ["Si", 0.375, 0.875, 0.313], ["Si", 0.625, 0.125, 0.313], ["Si", 0.875, 0.375, 0.313], ["Si", 0.625, 0.625, 0.313], ["Si", 0.875, 0.875, 0.313], ["Si", 0.0, 0.0, 0.2683], ["Si", 0.25, 0.25, 0.2683], ["Si", 0.0, 0.5, 0.2683], ["Si", 0.25, 0.75, 0.2683], ["Si", 0.5, 0.0, 0.2683], ["Si", 0.75, 0.25, 0.2683], ["Si", 0.5, 0.5, 0.2683], ["Si", 0.75, 0.75, 0.2683], ["Si", 0.125, 0.375, 0.2236], ["Si", 0.375, 0.125, 0.2236], ["Si", 0.125, 0.875, 0.2236], ["Si", 0.375, 0.625, 0.2236], ["Si", 0.625, 0.375, 0.2236], ["Si", 0.875, 0.125, 0.2236], ["Si", 0.625, 0.875, 0.2236], ["Si", 0.875, 0.625, 0.2236], ["Si", 0.0, 0.25, 0.1789], ["Si", 0.25, 0.0, 0.1789], ["Si", 0.0, 0.75, 0.1789], ["Si", 0.25, 0.5, 0.1789], ["Si", 0.5, 0.25, 0.1789], ["Si", 0.75, 0.0, 0.1789], ["Si", 0.5, 0.75, 0.1789], ["Si", 0.75, 0.5, 0.1789], ["Si", 0.125, 0.125, 0.1342], ["Si", 0.375, 0.375, 0.1342], ["Si", 0.125, 0.625, 0.1342], ["Si", 0.375, 0.875, 0.1342], ["Si", 0.625, 0.125, 0.1342], ["Si", 0.875, 0.375, 0.1342], ["Si", 0.625, 0.625, 0.1342], ["Si", 0.875, 0.875, 0.1342], ["Si", 0.0011, 0.9969, 0.088], ["Si", 0.2509, 0.2484, 0.0879], ["Si", 0.9993, 0.5007, 0.0879], ["Si", 0.2485, 0.75, 0.0908], ["Si", 0.4999, 0.0009, 0.089], ["Si", 0.7539, 0.2462, 0.0902], ["Si", 0.5006, 0.4989, 0.0906], ["Si", 0.753, 0.7494, 0.0875], ["Si", 0.1233, 0.3704, 0.0432], ["Si", 0.3777, 0.1258, 0.0419], ["Si", 0.1305, 0.8742, 0.0433], ["Si", 0.3679, 0.6173, 0.048], ["Si", 0.6323, 0.3798, 0.0481], ["Si", 0.8697, 0.1138, 0.0431], ["Si", 0.6247, 0.8744, 0.044], ["Si", 0.8772, 0.6279, 0.0399], ["Si", 0.9708, 0.2638, 0.0027], ["Si", 0.2791, 0.9725, 0.9986], ["Si", 0.0347, 0.7272, 0.9982], ["Si", 0.2331, 0.5137, 0.9997], ["Si", 0.5326, 0.2384, 0.0047], ["Si", 0.7196, 0.0177, 0.9959], ["Si", 0.4745, 0.7607, 0.0075], ["Si", 0.7675, 0.4783, 0.9983], ["O", 0.2978, 0.4623, 0.955], ["Ta", 0.5036, 0.7052, 0.9041], ["O", 0.4489, 0.8759, 0.604], ["O", 0.6775, 0.1176, 0.8704], ["O", 0.378, 0.3621, 0.4606], ["O", 0.92, 0.2085, 0.8511], ["O", 0.1584, 0.754, 0.6948], ["O", 0.818, 0.6842, 0.885], ["O", 0.5257, 0.6816, 0.9647], ["O", 0.1119, 0.4014, 0.8492], ["O", 0.2672, 0.0928, 0.6147], ["O", 0.3798, 0.8635, 0.9868], ["Zr", 0.798, 0.508, 0.7655], ["Ta", 0.3788, 0.3375, 0.9187], ["O", 0.3104, 0.929, 0.8655], ["O", 0.9664, 0.8317, 0.725], ["O", 0.7464, 0.9638, 0.9463], ["O", 0.7241, 0.5098, 0.9475], ["Ta", 0.2768, 0.078, 0.8927], ["Ta", 0.7586, 0.2273, 0.818], ["O", 0.8979, 0.7382, 0.645], ["Ta", 0.334, 0.8176, 0.5592], ["O", 0.52, 0.5218, 0.4946], ["O", 0.4381, 0.251, 0.6523], ["O", 0.6713, 0.8844, 0.8229], ["O", 0.1052, 0.1037, 0.871], ["Ta", 0.2632, 0.3696, 0.7301], ["Zr", 0.4753, 0.3766, 0.6084], ["Ta", 0.8787, 0.4289, 0.5447], ["O", 0.9158, 0.9548, 0.592], ["O", 0.3035, 0.5206, 0.7065], ["O", 0.7471, 0.4917, 0.5193], ["Ta", 0.5185, 0.8598, 0.6618], ["O", 0.2388, 0.8449, 0.7729], ["O", 0.1871, 0.0186, 0.6938], ["O", 0.3966, 0.3773, 0.7782], ["O", 0.6229, 0.5393, 0.782], ["O", 0.0062, 0.2117, 0.9548], ["O", 0.44, 0.0031, 0.6814], ["Zr", 0.2438, 0.7733, 0.8337], ["O", 0.8285, 0.0743, 0.7979], ["O", 0.7269, 0.3692, 0.8575], ["O", 0.2456, 0.7496, 0.5057], ["O", 0.8662, 0.8679, 0.4605], ["Ta", 0.6132, 0.6295, 0.5314], ["O", 0.6018, 0.534, 0.5858], ["O", 0.4613, 0.0142, 0.7847], ["O", 0.3871, 0.8777, 0.4579], ["O", 0.6539, 0.7117, 0.647], ["O", 0.6905, 0.2327, 0.4798], ["Ta", 0.9848, 0.0386, 0.8282], ["Ta", 0.9278, 0.0864, 0.5519], ["O", 0.3407, 0.1909, 0.7365], ["Ta", 0.79, 0.8358, 0.6124], ["O", 0.0723, 0.88, 0.8407], ["O", 0.2422, 0.7359, 0.6012], ["Ta", 0.0858, 0.523, 0.8101], ["Ta", 0.7897, 0.507, 0.8881], ["O", 0.8678, 0.3691, 0.9937], ["O", 0.133, 0.6185, 0.9851], ["O", 0.2076, 0.2802, 0.6815], ["O", 0.2916, 0.9816, 0.5412], ["Zr", 0.9714, 0.7758, 0.8871], ["O", 0.8953, 0.5258, 0.8231], ["Ta", 0.7167, 0.5501, 0.6417], ["Ta", 0.2668, 0.6265, 0.6545], ["O", 0.2327, 0.0184, 0.9503], ["Ta", 0.5423, 0.8648, 0.784], ["Ta", 0.1254, 0.9059, 0.7326], ["O", 0.5921, 0.2237, 0.7984], ["Ta", 0.9923, 0.6711, 0.6955], ["O", 0.8783, 0.3586, 0.4582], ["O", 0.6117, 0.4331, 0.6596], ["O", 0.3459, 0.2809, 0.5666], ["O", 0.676, 0.9385, 0.6392], ["O", 0.5895, 0.5927, 0.8702], ["O", 0.0002, 0.7875, 0.9506], ["O", 0.4009, 0.7326, 0.6718], ["O", 0.3454, 0.6859, 0.8865], ["O", 0.6867, 0.712, 0.4823], ["O", 0.8511, 0.4904, 0.6014], ["Ta", 0.6261, 0.1488, 0.5263], ["O", 0.0037, 0.4944, 0.5054], ["O", 0.4481, 0.7353, 0.8088], ["O", 0.5001, 0.328, 0.9633], ["O", 0.9863, 0.0377, 0.4972], ["O", 0.9328, 0.4397, 0.9075], ["O", 0.6262, 0.1325, 0.9868], ["O", 0.4251, 0.4164, 0.8673], ["O", 0.3156, 0.1714, 0.8345], ["O", 0.587, 0.2597, 0.5688], ["O", 0.3476, 0.5096, 0.6197], ["Zr", 0.0393, 0.2835, 0.8957], ["O", 0.8607, 0.2555, 0.5496], ["O", 0.0758, 0.1642, 0.5688], ["O", 0.2244, 0.194, 0.4918], ["O", 0.5123, 0.0529, 0.494], ["O", 0.2574, 0.5869, 0.8049], ["O", 0.5843, 0.836, 0.7264], ["O", 0.8081, 0.3293, 0.7703], ["O", 0.0896, 0.6608, 0.8542], ["O", 0.1267, 0.3963, 0.7637], ["O", 0.4764, 0.7314, 0.5387], ["Ta", 0.7029, 0.9608, 0.8839], ["O", 0.7485, 0.0424, 0.543], ["O", 0.2214, 0.2627, 0.9132], ["Zr", 0.4599, 0.533, 0.8148], ["Ta", 0.4249, 0.19, 0.7906], ["O", 0.0927, 0.5695, 0.6589], ["O", 0.8756, 0.9386, 0.8711], ["O", 0.5551, 0.8673, 0.8976], ["O", 0.9911, 0.5912, 0.7527], ["Ta", 0.3174, 0.1328, 0.6706], ["O", 0.0652, 0.0335, 0.7744], ["Ta", 0.2463, 0.1494, 0.5541], ["O", 0.7374, 0.7421, 0.5657], ["O", 0.8191, 0.5599, 0.6966], ["O", 0.4225, 0.1614, 0.9103]]}, "definitions": "The barrier for holes is the channel's valence edge less the insulator's, and that for electrons is the insulator's conduction edge less the channel's. By our own rule, the glass's valence edge passes over one filled level for every 20 anions, which in oxides usually puts it 0.2 to 0.7 eV under the highest, and with nitrogen can put it further. Its conduction edge passes over up to as many empty levels that are spread over fewer than ten atoms.", "run_times": ["r²SCAN and HSE06 on the channel's crystal in our DFT code (8 atoms): 26 s on 16 vCPUs (Intel Xeon).", "melt, quench and vibrations of the glass with PET-MAD, 6 runs (102 atoms): 1,715 to 2,335 s each on 4 vCPUs (AMD EPYC).", "r²SCAN relaxation of the glass in our DFT code, 6 runs (102 atoms): 155 to 706 s each on 16 vCPUs (AMD EPYC, Intel Xeon).", "levels of the glass in our DFT code, once with HSE06 and twice with dielectric-dependent PBE0, 6 runs (102 atoms): 249 to 494 s each on 16 vCPUs (AMD EPYC, Intel Xeon).", "melt and quench of the insulator on the channel with PET-MAD, 10 runs (206 atoms): 583 to 1,269 s each on 16 vCPUs (AMD EPYC, Intel Xeon).", "r²SCAN relaxation of the stack in our DFT code, 10 runs (206 atoms): 92 to 296 s each on 16 vCPUs (AMD EPYC, Intel Xeon)."]}